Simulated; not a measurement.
{"formula": "Sc8C3ON3", "space_group": "R-3m", "property": "Bader charges", "method": {"name": "r²SCAN, with Bader's analysis of the density", "program": "our DFT code", "known_error": "In our tests on over 100 crystals, our DFT code's and VASP's mean charges of an element differed by 0.01 e in the median, and by about 0.3 e at most, in perchlorates, where our DFT code's match a calculation with all the electrons."}, "notes": ["Sites are numbered by element in the order of the structure's list, and are given only where an element's atoms differ by 0.05 e or more.", "A Bader charge is not an oxidation state: in a salt it's usually smaller, and in an alloy it also counts how the atoms share the space.", "Our own script averages the atoms' charges, and gives any maximum of the density on a bond between two like atoms of a non-metal or metalloid to those atoms.", "Electrons between the atoms, as in an electride, count as an atom's unless the density has a maximum there."], "structure": {"cell": {"a": 6.459, "c": 15.853}, "sites": [["Sc", "6c", 0, 0, 0.2521], ["Sc", "18h", 0.1639, 0.8361, 0.5824], ["C", "9d", 0.5, 0, 0.5], ["O", "3b", 0, 0, 0.5], ["N", "9e", 0.5, 0, 0]], "relaxed_in": "r²SCAN", "starting_structure": "a calculated one from the Alexandria database"}, "values": {"mean_charges_e": {"Sc": 1.75, "C": -2.05, "O": -1.47, "N": -1.89}, "charges_of_unlike_sites_e": {"Sc1": 1.79, "Sc2": 1.74}, "mean_basin_volumes_Å3": {"Sc": 9.7, "C": 16.6, "O": 12.3, "N": 14.9}, "electrons_outside_the_atoms_per_formula_unit": 0.71}, "ground_state": {"method": "r²SCAN", "program": "our DFT code", "energy_above_hull_meV_per_atom": 105, "magnetic_order": "none"}, "notes_on_the_results": {"notes": ["The density has maxima away from the nuclei, whose 0.71 electrons per formula unit belong to no atom.", "The basins leave out 3% of the cell, where the density is under 0.001 electrons per bohr³ or belongs to no atom."]}, "run_times": {"this_property": ["Our DFT code, r²SCAN single point with Bader charges (15 atoms, 8×8×8 k-mesh): 10 s on 16 vCPUs (AMD EPYC)."]}}